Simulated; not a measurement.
{"formula": "Tb2Fe3Si5", "space_group": "P4/mnc", "property": "relaxed structure and formation energy", "method": {"name": "r²SCAN", "program": "our DFT code", "known_error": "On magnetic metals in our tests, it missed measured formation enthalpies by 0.08 eV per atom and volumes by 2% on average. Its competing phases and elements may have used any of our builds. Put on one zero, their energies agreed within 0.13 meV per atom in nine of ten, but about one magnetic run in fifty ended in another state."}, "notes": ["A learned potential took the relaxation's first steps, and DFT finished it. No distortion of lower symmetry was looked for, except any that an order of spins or orbitals brings, so the crystal may be unstable against one.", "The hull is built from a list of measured and predicted phases of these elements, in the same method. Most of those were relaxed by a learned potential and then loosely by DFT, which in a few left the potential's cell as it was.", "The states at the Fermi level are averaged over about 0.1 eV.", "A label such as Fe1 counts that element's sites, in the structure's order.", "Tb is calculated as trivalent, with its 4f electrons held in the core, so their moment and levels are left out. Its PAW file is pslibrary's, regenerated with an added f projector that was set by agreement with VASP.", "Holding 4f in the core leaves false steps in formation energy from one lanthanide to the next. The energy above the hull mostly cancels these steps. r²SCAN puts the magnetic metals Cr, Fe and Co too low in energy beside many of their compounds, so one that has been made can seem unstable, most of all where that element is among its competing phases. In our tests, the formation energies of CoSb, Co₂P, Zr₂Co, HfCo₂, FeGe, FeSi and Cr₃Si lay about 0.1 to 0.2 eV per atom above measured ones, but those of Pt's alloys with Cr or Fe (CrPt₃, FePt, FePt₃ and Fe₃Pt) lay about as far below. A frozen 4f shell overstates the lanthanides' contraction.", "r²SCAN can give a metal moments that are too large, or that the real one lacks, and can choose the wrong order."], "values": {"formation_energy_eV_per_atom": -0.567, "energy_above_hull_meV_per_atom": 6, "band_gap_eV": 0.0, "states_at_fermi_level_per_eV_per_atom": 0.27, "unenhanced_sommerfeld_coefficient_mJ_per_K2_per_mol_of_atoms": 0.63, "density_g_per_cm3": 7.09, "volume_Å3_per_atom": 14.65, "magnetic_order_without_4f_moments": "antiferromagnetic", "kind_of_order_is_decided_in_this_method": true, "net_moment_without_4f_moments_μB_per_formula_unit": 0.0, "dimensions_of_bonding": 3, "is_polar": false, "nearest_neighbours_Å": {"Fe–Si": 2.31, "Tb–Si": 2.75}, "neighbours": {"Tb": "9 Si at 2.75 to 3.02 Å, 5 Fe (2 at 3.10, 2 at 3.12 and 1 at 3.39 Å) and 2 Tb at 3.60 Å [2 more Fe at 3.52 Å]", "Fe1": "6 Si (4 at 2.31 and 2 at 2.59 Å), 2 Fe at 2.76 Å and 4 Tb at 3.12 Å", "Fe2": "6 Si at 2.33 to 2.42 Å, 2 Fe at 2.79 Å and 2 Tb at 3.10 Å", "Si1": "4 Fe at 2.33 Å, 1 Si at 2.46 Å and 4 Tb at 2.96 Å", "Si2": "3 Fe (2 at 2.35 and 1 at 2.59 Å), 4 Si (2 at 2.46 and 2 at 2.76 Å) and 4 Tb at 3.02 Å", "Si3": "4 Fe (2 at 2.31, 1 at 2.34 and 1 at 2.42 Å), 2 Si at 2.46 Å and 3 Tb (1 at 2.75 and 2 at 2.93 Å)"}, "lowest_mixture_of_other_formulas": [{"formula": "TbFeSi2", "space_group": "P2_1/m", "share_of_atoms": 0.6, "formation_energy_eV_per_atom": -0.639, "structure_is_from": "the Materials Project"}, {"formula": "TbFe2Si2", "space_group": "I4/mmm", "share_of_atoms": 0.25, "formation_energy_eV_per_atom": -0.585, "structure_is_from": "the Materials Project"}, {"formula": "FeSi2", "space_group": "Cmce", "share_of_atoms": 0.15, "formation_energy_eV_per_atom": -0.284, "structure_is_from": "the Materials Project"}], "energy_above_that_mixture_meV_per_atom": 6}, "structure": {"cell": {"a": 10.313, "c": 5.511}, "sites": [["Tb", "8h", 0.0686, 0.2369, 0], ["Fe", "4d", 0, 0.5, 0.25], ["Fe", "8h", 0.3539, 0.624, 0], ["Si", "4e", 0, 0, 0.2764], ["Si", "8g", 0.1778, 0.6778, 0.25], ["Si", "8h", 0.1784, 0.4804, 0]], "relaxed_in": "r²SCAN", "before_relaxation": {"source": "a calculated one from the Materials Project", "space_group": "P4/mnc", "cell": {"a": 10.315, "c": 5.47}, "sites": [["Tb", "8h", 0.0696, 0.2363, 0], ["Fe", "4d", 0, 0.5, 0.25], ["Fe", "8h", 0.3545, 0.623, 0], ["Si", "4e", 0, 0, 0.2742], ["Si", "8g", 0.1771, 0.6771, 0.25], ["Si", "8h", 0.1792, 0.4797, 0]]}}, "notes_on_the_results": {"notes": ["The formation energy is relative to hcp Tb (taken without spin, though weak 5d moments would lower that metal by about 20 meV per atom in r²SCAN with 4f frozen), ferromagnetic bcc Fe and diamond Si.", "Another structure of this formula, one built by analogy with a form of Tb₂Ni₃Si₅, in space group Ibam, lies 3 meV per atom above the crystal, which counts as a tie, and its volume is about 3% larger.", "The relaxed crystal is itself among the listed phases, one from the Materials Project, and the Materials Project or the COD lists a sample in its space group."]}, "run_times": {"relaxation_and_ground_state": ["The learned potential PET-OMat, first guess at the structure, which DFT may not use (40 atoms): 13 s on 4 vCPUs (Intel Xeon).", "Our DFT code, r²SCAN single point, 4 runs (40 atoms, spin-polarised): from 67 s (24 k-points) to 3.5 min (160 k-points) on 4 vCPUs, summing to 8.2 min.", "Our DFT code, r²SCAN single point, 15 runs: from 14 s (40 atoms, 80 k-points, light settings) to 3.5 min (40 atoms, 160 k-points, spin-polarised) on 16 vCPUs, summing to 20 min.", "Our DFT code, r²SCAN single point, 5 runs (spin-polarised): from 4 s (40 atoms, 108 k-points, light settings) to 11 s (40 atoms, 160 k-points) on one H100 GPU, summing to 35 s.", "Our DFT code, r²SCAN relaxation, 4 runs (40 atoms, 72 k-points, spin-polarised): from 56 s (5 steps) to 4.2 min (7 steps) on 16 vCPUs (AMD EPYC), summing to 13 min.", "Our DFT code, r²SCAN relaxation (80 atoms, 36 k-points, spin-polarised, 8 steps): 12 s on one H100 GPU.", "Our DFT code, r²SCAN single point, 18 runs (spin-polarised): from 2.0 min (40 atoms, 80 k-points, light settings) to 35 min (80 atoms, 5×5×5 k-mesh) on 16 vCPUs, summing to 2.9 h.", "Our DFT code, r²SCAN single point, 14 runs (40 atoms, 80 k-points, spin-polarised, light settings): 3.8 to 20 min each on 32 vCPUs, summing to 2.1 h.", "Our DFT code, r²SCAN single point, 5 runs (40 atoms, 80 k-points, spin-polarised, light settings): 96 s to 4.5 min each on one H100 GPU, summing to 12 min.", "Our DFT code, r²SCAN single point, with its SCF unconverged, 12 runs (40 atoms, 80 k-points, spin-polarised, light settings): 4.8 to 18 min each on 16 vCPUs, summing to 2.3 h.", "Our DFT code, r²SCAN relaxation, with its SCF unconverged (40 atoms, 72 k-points, spin-polarised): 4.5 min on 16 vCPUs (AMD EPYC).", "Our DFT code, r²SCAN relaxation (40 atoms, 72 k-points, spin-polarised, 9 steps): 78 min on 16 vCPUs (Intel Xeon).", "Our DFT code, r²SCAN single point with band energies (80 atoms, 80 k-points, bands at 48 k-points, spin-polarised): 4.5 min on 16 vCPUs (AMD EPYC).", "Together these used 183 vCPU-hours and 13 min of an H100."]}}